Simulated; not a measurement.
{"material": "amorphous Sn₇₄Hf₂₆ oxide", "family": "amorphous oxide semiconductors", "design": {"base": "Sn", "second": "Hf", "second_percent": 26, "third": null, "third_percent": 0, "fourth": null, "fourth_percent": 0}, "nominal_atomic_percent": {"Hf": 8.67, "O": 66.67, "Sn": 24.67}, "method": "The learned potential PET-MAD-S 1.6 cooled 6 melts of about 102 atoms (starting temperature 4000 to 4400 K) at 89 to 96 K/ps, with its pressure corrected to DFT's, to 45% of their starting temperature, and then to 300 K in a few ps. r²SCAN+rVV10 then relaxed each glass's atoms and volume at 0 K. Springs kept the hot anions from pairing. So fast a quench leaves more disorder than a real glass has, and the composition may really crystallise or unmix. VASP then calculated the cells in r²SCAN+rVV10 at one k-point, without spin. A learned potential proposes how the ions follow a strain or a field, and directions in which it slides are pinned. That can leave one cell's modulus a fifth too high. The moduli are Voigt's averages, an upper bound. Neighbours are counted within 1.32 times the cation's usual distance to its three nearest anions, and their means are over the cations. The mean bond length averages each kind of bond's median. The formation energy is from the elements' crystals and molecules, with no correction. The electrons' responses are plain r²SCAN's. The spectrum is of independent electrons on a finer mesh, with the empty bands raised by HSE06's shift. Tauc's line is fitted where α is 30,000 to 200,000 per cm, and no gap is given where it ends well below the cells' lowest transitions. The index is at 633 nm, from ε∞ in a finite field, with that spectrum's dispersion.", "check_against_measurements": {"summary": "Against measurements on dense films and bulk glasses of oxides and oxynitrides, this method's mean error, and its root-mean-square error in a change, were: density 1% low and 5% (45 cases); Young's modulus 18% low and 21% (29 cases); index 1% high and 3% (34 cases); dielectric constant κ 3% low and 37% (76 cases); Tauc gap 13% low and 23% (31 cases, and 1 with no value). Over amorphous materials of all sorts, they were 1% high and 2% for 50 bond lengths, and 1% high and 13% for 53 coordination numbers. No formation energy or thermal conductivity was compared.", "properties": {"density": {"bar": "met", "least_change_taken_as_resolved": "12%"}, "Young's modulus": {"bar": "missed, with an error in a change of 21% (23% among films), against a bar of 11% and 64% for predicting no change", "least_change_taken_as_resolved": "26%"}, "refractive index": {"bar": "missed, with an error in a change of 4.1% among films, against a bar of 3.5% and 19% for predicting no change", "least_change_taken_as_resolved": "7%"}, "dielectric constant κ": {"bar": "missed, with an error in a change of 37% (45% among films), against a bar of 15% and 90% for predicting no change", "least_change_taken_as_resolved": "57%"}, "mean bond length": {"bar": "missed, with an error in a change of 2.7% among films, against a bar of 2% and 22% for predicting no change", "least_change_taken_as_resolved": "4%"}, "mean coordination number": {"bar": "missed, with an error in a change of 13% (15% among films), against a bar of 10% and 69% for predicting no change", "least_change_taken_as_resolved": "17%"}}}, "density_g_per_cm3": {"mean": 7.318, "standard_error": 0.036, "cells": 6}, "youngs_modulus_gpa": {"mean": 131.512, "standard_error": 3.759, "cells": 5}, "static_dielectric_constant": {"mean": 15.206, "standard_error": 0.869, "cells": 4}, "tauc_gap_ev": {"mean": 2.974, "standard_error": 0.071, "cells": 4}, "mean_coordination": {"mean": 6.044, "standard_error": 0.029, "cells": 6}, "mean_bond_length_angstrom": {"mean": 2.082, "standard_error": 0.003, "cells": 6}, "formation_energy_ev_per_atom": {"mean": -2.241, "standard_error": 0.006, "cells": 6}, "neighbours": {"Hf": {"O": {"number": 6.491, "median_distance_angstrom": 2.13}}, "O": {"Hf": {"number": 0.847, "median_distance_angstrom": 2.13}, "Sn": {"number": 2.175, "median_distance_angstrom": 2.063}}, "Sn": {"O": {"number": 5.887, "median_distance_angstrom": 2.063}}}, "spectrum": {"note": "Near and below the gap it includes the defect states that so fast a quench leaves.", "photon_energy_ev": [2.0, 2.5, 3.0, 3.5, 4.0, 4.5, 5.0, 5.5, 6.0], "epsilon_2": [0.0, 0.0, 0.018, 0.157, 0.464, 0.763, 1.144, 1.527, 1.871]}, "run_times": ["melt and quench on the learned potential PET-MAD-S 1.6 (with VASP's single points, to correct its pressure), 6 runs (99 to 102 atoms): 2,201 to 5,829 s each on 16 vCPUs (AMD EPYC, Intel Xeon).", "r²SCAN+rVV10 relaxation in VASP, 6 runs (99 to 102 atoms): 496 to 2,157 s each on 16 vCPUs (AMD EPYC, Intel Xeon).", "r²SCAN response to a field in VASP, 4 runs (99 to 102 atoms): 1,207 to 2,311 s each on 16 vCPUs (AMD EPYC, Intel Xeon).", "r²SCAN+rVV10 force constants in VASP, 4 runs (99 to 102 atoms): 431 to 1,086 s each on 16 vCPUs (AMD EPYC).", "r²SCAN+rVV10 elastic constants in VASP, 5 runs (99 to 102 atoms): 1,103 to 1,270 s each on 16 vCPUs (AMD EPYC, Intel Xeon).", "HSE06 levels in VASP, 4 runs (99 to 102 atoms): 248 to 405 s each on 16 vCPUs (AMD EPYC, Intel Xeon).", "r²SCAN optical spectrum in VASP, 4 runs (99 to 102 atoms): 1,316 to 2,142 s each on 16 vCPUs (AMD EPYC, Intel Xeon).", "r²SCAN+rVV10 elastic constants in VASP, with no result: 1,232 s on 16 vCPUs (AMD EPYC)."]}